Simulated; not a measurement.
{"formula": "CaAuGa6", "space_group": "P4/mmm", "property": "surface energy and work function", "of": {"face": "(0 0 1)", "termination": "half a plane of Au, with 2 Ga at 1.44 Å beneath it as cut"}, "method": {"name": "r²SCAN on a slab", "program": "dft", "known_error": "In our r²SCAN tests, work functions were 0.2 eV too low on average and up to 0.7 (37 faces of 16 crystals), and five elements' mean surface energies within 21% of measurement; compounds' are untested."}, "notes": ["The surface stress is rough: in our test on one face of a metal, it went from 0.8 to 1.9 N/m with the mesh and the thickness.", "The cut leaves half of one plane on each side, and a face that ends in a whole plane can have very different values.", "The cut breaks 20.7 Au–Ga (2.63 Å) and 10.3 Ga–Ga (2.88 Å) bonds per nm², for the two new faces together.", "The slab is bare and stoichiometric. A learned potential (PET-OMat) chose its cut and starting positions, from which r²SCAN relaxed it. A reconstruction may have been missed, and no other thickness was tried.", "The values leave out spin–orbit coupling."], "values": {"surface_energy_J_per_m2": 1.03, "work_function_eV": 4.93, "tensile_surface_stress_averaged_over_directions_N_per_m": 2.9, "outer_atoms_move_out_from_slab_middle_A": {"Au": -0.62}}, "structure": {"cell": {"a": 4.401, "c": 8.055}, "sites": [["Ca", "1a", 0, 0, 0], ["Au", "1b", 0, 0, 0.5], ["Ga", "2h", 0.5, 0.5, 0.151], ["Ga", "4i", 0, 0.5, 0.3209]], "relaxed_in": "r²SCAN", "starting_structure": "a calculated one from the Open Quantum Materials Database", "slab": {"atoms": 32, "thickness_A": 16.1, "surface_cell": {"a": 6.22, "b": 6.22, "gamma": 90.0}}}, "ground_state": {"method": "r²SCAN", "program": "dft", "energy_above_hull_meV_per_atom": 8, "magnetic_order": "none"}, "notes_on_the_results": {"notes": ["Another cut of this face gives 0.98 J/m², as the mean of its two sides."]}, "run_times": {"this_property": ["The learned potential PET-OMat, first guess at the structure, which DFT may not use (8 atoms): 7 s on 4 vCPUs (AMD EPYC).", "The learned potential PET-OMat, screening and relaxations of candidate slabs, 3 runs (at most 112 atoms): from 60 s (1 face) to 5.1 min (12 faces) on 16 vCPUs (Intel Xeon), summing to 7.4 min.", "r²SCAN relaxation in a fixed cell, 5 runs (cell with vacuum): from 12 s (16 atoms, 81 k-points, 4 steps) to 90 s (48 atoms, 18 k-points, 7 steps) on 16 vCPUs, summing to 4.1 min.", "r²SCAN single point, 7 runs: from 15 s (16 atoms, 169 k-points, cell with vacuum) to 57 s (16 atoms, 663 k-points) on 16 vCPUs, summing to 4.4 min.", "r²SCAN single point, 3 runs (8 atoms): from 34 s (1,521 k-points) to 80 s (1,326 k-points) on 4 vCPUs (Intel Xeon), summing to 2.8 min.", "Together these used 4.4 vCPU-hours.", "These runs were for 5 cuts of its faces together."]}}